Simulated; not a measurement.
{"formula": "Ta2CAs", "space_group": "P6_3/mmc", "property": "orbital make-up of the electronic states", "method": {"name": "r²SCAN, with Löwdin's projections of the states", "program": "our DFT code", "known_error": "In our tests on 61 crystals, our DFT code and VASP agreed within 0.05 eV on a centre and 1 point on a share nine times in ten, but another choice of orbitals often changes a share by 10 to 60% of itself, and typically moves a centre by 0.1 eV, or by 0.3 for an early metal's d and 0.7 for a metal's p."}, "notes": ["Our DFT code projects the states on free atoms' orbitals, made orthogonal by Löwdin's method, and our own script averages over energy, so counts and shares are approximate.", "A shell's centre is the mean energy of the middle 80% of its filled states, over all its element's atoms, and its marks are the means around their 10% and 90% points. Its count includes its share of the bonds, so a formally empty shell has one too.", "Energies are from the Fermi level, and states are counted down to −17 eV. A shell may have gaps between its marks, so its centre is a mean and needn't be a level. Weight in a distant band can pull a mark far out, and the centre too.", "Densities of states are of both spins, and are converged to about 5%, except beside narrow peaks and in dips. Those at the Fermi level are averaged over about 0.1 eV, so beside a steep edge they take in its tail.", "The rest of the states lies in shells that aren't named, such as most elements' outer s, or in no orbital, as between the atoms. Most metals' empty p shells aren't projected on, so their neighbours' counts and shares take in part of that weight.", "These states are calculated without spin–orbit coupling, which would split Ta 5d."], "structure": {"cell": {"a": 3.335, "c": 11.791}, "sites": [["Ta", "4f", "1/3", "2/3", 0.5938], ["C", "2a", 0, 0, 0], ["As", "2c", "1/3", "2/3", 0.25]], "relaxed_in": "r²SCAN", "starting_structure": "a calculated one, made by putting other elements into a structure from the Materials Project or the Crystallography Open Database and relaxing it with the learned potential PET-OMat"}, "values": {"filled_shells": {"Ta 5d": {"electrons_per_atom": 3.9, "centre_eV": -4.21, "lower_mark_eV": null, "upper_mark_eV": -1.1}, "C 2p": {"electrons_per_atom": 3.3, "centre_eV": -5.39, "lower_mark_eV": -7.3, "upper_mark_eV": -3.5}, "As 4s": {"electrons_per_atom": 1.5, "centre_eV": -12.42, "lower_mark_eV": -13.8, "upper_mark_eV": -8.9}, "As 4p": {"electrons_per_atom": 3.7, "centre_eV": -4.47, "lower_mark_eV": -7.1, "upper_mark_eV": -1.9}}, "states_at_the_fermi_level_per_eV_per_atom": 0.28, "mean_states_per_eV_per_atom_in_ranges_from_the_fermi_level": {"−1.5 to 0 eV": 0.22, "−0.3 to 0 eV": 0.29, "0 to 0.3 eV": 0.3, "0 to 1.5 eV": 0.43}, "shares_at_the_fermi_level_percent": {"Ta 5d": 77, "As 4p": 13, "C 2p": 6, "As 4s": 1, "the rest": 3}, "states_at_the_fermi_level_per_eV_per_atom_of_its_element": {"Ta 5d": 0.44, "C 2p": 0.071, "As 4s": 0.013, "As 4p": 0.14}}, "ground_state": {"method": "r²SCAN", "program": "our DFT code", "energy_above_hull_meV_per_atom": 0, "magnetic_order": "none"}, "notes_on_the_results": {"notes": ["Part of Ta 5d lies far down, among the s bands, which pull its lower mark down to −9.9 eV, so that isn't given as a value.", "Within 1.5 eV of the Fermi level the density of states, per eV and atom and averaged over about 0.1 eV, is highest (0.75) at the upper end of that range. Within 1.5 eV of the Fermi level it is lowest (0.16) at −1.10 eV."]}, "run_times": {"this_property": ["Our DFT code, r²SCAN single point with density of states (8 atoms, 432 k-points, 3,174-point k-mesh for the density of states): 32 s on 4 vCPUs (AMD EPYC)."]}}